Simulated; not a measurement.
{"formula": "Pb9TiO11", "space_group": "P4", "property": "infrared spectrum", "method": {"name": "r²SCAN+rVV10, from the harmonic vibrations at Γ and the Born charges, with the response to a field in r²SCAN", "program": "dft", "known_error": "In our tests of r²SCAN on 200 measured infrared and Raman lines of 41 crystals, half of the frequencies were within 1.6% and nine in ten within 7%, soft ones worst, but no intensity was compared with a measurement."}, "notes": ["By symmetry, the optical modes are 13B, seen in Raman spectra alone; and 15A + 16E, seen in both Raman and infrared spectra.", "Only a few kinds of bond are examined in naming a mode's motion, so it may also stretch others.", "The lines are at their harmonic, transverse frequencies. Stability away from Γ wasn't calculated. Intensities are areas, averaged over directions and for a mole of the formula as it's written. A relative one has the largest as 100, and is null where symmetry forbids the line. Brackets give the direction of the field that is absorbed. Only the main shares of the kinetic energy are given.", "r²SCAN can greatly overstate the polar distortion of a salt of Pb or Bi, and the frequencies and the static permittivity may then be well off.", "The values leave out spin–orbit coupling.", "The remaining notes are on the crystal's structure and ground state.", "The gap in r²SCAN+rVV10 is typically 20 to 30% too narrow, by our tests.", "With spin–orbit coupling a gap in r²SCAN+rVV10 is usually too narrow, so it needn't be nearer the real one than the gap without."], "values": {"infrared_active_lines": 31, "strongest_line_cm-1": 255, "its_intensity_km_per_mol": 5461, "total_intensity_km_per_mol": 21076, "highest_polar_longitudinal_frequency_cm-1": 755, "lines": [{"frequency_cm-1": 39, "symmetry": "A (∥ c)", "relative_intensity": 0, "raman_active": true, "kinetic_energy": "Pb 85%"}, {"frequency_cm-1": 44, "symmetry": "E (⊥ c)", "relative_intensity": 0, "raman_active": true, "kinetic_energy": "Pb 92%"}, {"frequency_cm-1": 46, "symmetry": "B", "relative_intensity": null, "raman_active": true, "kinetic_energy": "Pb 95%"}, {"frequency_cm-1": 46, "symmetry": "A (∥ c)", "relative_intensity": 0, "raman_active": true, "kinetic_energy": "Pb 89%"}, {"frequency_cm-1": 57, "symmetry": "B", "relative_intensity": null, "raman_active": true, "kinetic_energy": "Pb 97%"}, {"frequency_cm-1": 60, "symmetry": "E (⊥ c)", "relative_intensity": 0, "raman_active": true, "kinetic_energy": "Pb 93%"}, {"frequency_cm-1": 83, "symmetry": "E (⊥ c)", "relative_intensity": 0, "raman_active": true, "kinetic_energy": "Pb 97%"}, {"frequency_cm-1": 87, "symmetry": "A (∥ c)", "relative_intensity": 0, "raman_active": true, "kinetic_energy": "Pb 97%"}, {"frequency_cm-1": 88, "symmetry": "B", "relative_intensity": null, "raman_active": true, "kinetic_energy": "Pb 98%"}, {"frequency_cm-1": 89, "symmetry": "E (⊥ c)", "relative_intensity": 0, "raman_active": true, "kinetic_energy": "Pb 98%"}, {"frequency_cm-1": 97, "symmetry": "E (⊥ c)", "relative_intensity": 0, "raman_active": true, "kinetic_energy": "Pb 90%"}, {"frequency_cm-1": 99, "symmetry": "B", "relative_intensity": null, "raman_active": true, "kinetic_energy": "Pb 97%"}, {"frequency_cm-1": 110, "symmetry": "A (∥ c)", "relative_intensity": 0, "raman_active": true, "kinetic_energy": "Pb 84%"}, {"frequency_cm-1": 125, "symmetry": "B", "relative_intensity": null, "raman_active": true, "kinetic_energy": "Pb 99%"}, {"frequency_cm-1": 127, "symmetry": "A (∥ c)", "relative_intensity": 0, "raman_active": true, "kinetic_energy": "Pb 97%"}, {"frequency_cm-1": 131, "symmetry": "E (⊥ c)", "relative_intensity": 3, "raman_active": true, "kinetic_energy": "Pb 95%"}, {"frequency_cm-1": 133, "symmetry": "B", "relative_intensity": null, "raman_active": true, "kinetic_energy": "Pb 99%"}, {"frequency_cm-1": 145, "symmetry": "A (∥ c)", "relative_intensity": 0, "raman_active": true, "kinetic_energy": "Pb 99%"}, {"frequency_cm-1": 163, "symmetry": "E (⊥ c)", "relative_intensity": 59, "raman_active": true, "kinetic_energy": "O 71%, Pb 18%"}, {"frequency_cm-1": 174, "symmetry": "A (∥ c)", "relative_intensity": 0, "raman_active": true, "kinetic_energy": "Ti 39%, Pb 35%, O 26%"}, {"frequency_cm-1": 208, "symmetry": "E (⊥ c)", "relative_intensity": 48, "raman_active": true, "kinetic_energy": "O 90%", "motion": "stretches Pb–O"}, {"frequency_cm-1": 210, "symmetry": "A (∥ c)", "relative_intensity": 0, "raman_active": true, "kinetic_energy": "O 88%", "motion": "turns TiO₅ groups"}, {"frequency_cm-1": 227, "symmetry": "B", "relative_intensity": null, "raman_active": true, "kinetic_energy": "O 96%", "motion": "bends TiO₅ groups"}, {"frequency_cm-1": 255, "symmetry": "E (⊥ c)", "relative_intensity": 100, "raman_active": true, "kinetic_energy": "O 93%", "motion": "stretches Pb–O"}, {"frequency_cm-1": 286, "symmetry": "B", "relative_intensity": null, "raman_active": true, "kinetic_energy": "O 97%", "motion": "stretches Pb–O"}, {"frequency_cm-1": 288, "symmetry": "A (∥ c)", "relative_intensity": 1, "raman_active": true, "kinetic_energy": "O 94%", "motion": "stretches Pb–O"}, {"frequency_cm-1": 303, "symmetry": "A (∥ c)", "relative_intensity": 0, "raman_active": true, "kinetic_energy": "O 96%", "motion": "stretches Pb–O"}, {"frequency_cm-1": 304, "symmetry": "E (⊥ c)", "relative_intensity": 25, "raman_active": true, "kinetic_energy": "O 87%", "motion": "stretches Pb–O"}, {"frequency_cm-1": 314, "symmetry": "E (⊥ c)", "relative_intensity": 9, "raman_active": true, "kinetic_energy": "O 97%", "motion": "stretches Pb–O"}, {"frequency_cm-1": 322, "symmetry": "B", "relative_intensity": null, "raman_active": true, "kinetic_energy": "O 96%", "motion": "stretches Pb–O"}, {"frequency_cm-1": 333, "symmetry": "B", "relative_intensity": null, "raman_active": true, "kinetic_energy": "O 99%", "motion": "stretches Pb–O"}, {"frequency_cm-1": 336, "symmetry": "A (∥ c)", "relative_intensity": 0, "raman_active": true, "kinetic_energy": "O 88%", "motion": "bends TiO₅ groups"}, {"frequency_cm-1": 343, "symmetry": "E (⊥ c)", "relative_intensity": 32, "raman_active": true, "kinetic_energy": "O 56%, Ti 41%"}, {"frequency_cm-1": 358, "symmetry": "E (⊥ c)", "relative_intensity": 1, "raman_active": true, "kinetic_energy": "O 90%", "motion": "stretches Pb–O"}, {"frequency_cm-1": 375, "symmetry": "A (∥ c)", "relative_intensity": 47, "raman_active": true, "kinetic_energy": "O 94%", "motion": "stretches Pb–O"}, {"frequency_cm-1": 420, "symmetry": "E (⊥ c)", "relative_intensity": 3, "raman_active": true, "kinetic_energy": "O 99%", "motion": "stretches Pb–O"}, {"frequency_cm-1": 424, "symmetry": "B", "relative_intensity": null, "raman_active": true, "kinetic_energy": "O 99%", "motion": "stretches Pb–O"}, {"frequency_cm-1": 440, "symmetry": "B", "relative_intensity": null, "raman_active": true, "kinetic_energy": "O 98%", "motion": "stretches Pb–O"}, {"frequency_cm-1": 458, "symmetry": "E (⊥ c)", "relative_intensity": 0, "raman_active": true, "kinetic_energy": "O 93%", "motion": "stretches Pb–O"}, {"frequency_cm-1": 458, "symmetry": "A (∥ c)", "relative_intensity": 0, "raman_active": true, "kinetic_energy": "O 98%", "motion": "stretches Pb–O"}, {"frequency_cm-1": 530, "symmetry": "B", "relative_intensity": null, "raman_active": true, "kinetic_energy": "O 99%", "motion": "stretches Ti–O antisymmetrically"}, {"frequency_cm-1": 535, "symmetry": "E (⊥ c)", "relative_intensity": 33, "raman_active": true, "kinetic_energy": "O 89%", "motion": "stretches Ti–O antisymmetrically"}, {"frequency_cm-1": 621, "symmetry": "A (∥ c)", "relative_intensity": 15, "raman_active": true, "kinetic_energy": "O 90%", "motion": "stretches Ti–O"}, {"frequency_cm-1": 750, "symmetry": "A (∥ c)", "relative_intensity": 4, "raman_active": true, "kinetic_energy": "O 85%, Ti 15%", "motion": "stretches Ti–O"}]}, "structure": {"cell": {"a": 8.959, "c": 4.741}, "sites": [["Pb", "1a", 0, 0, 0], ["Pb", "4d", 0.1017, 0.3027, 0.5137], ["Pb", "4d", 0.1969, 0.6032, 0.0178], ["Ti", "1b", 0.5, 0.5, 0.7783], ["O", "1b", 0.5, 0.5, 0.1445], ["O", "2c", 0, 0.5, 0.7655], ["O", "4d", 0.1035, 0.8015, 0.756], ["O", "4d", 0.3024, 0.4041, 0.7497]], "relaxed_in": "r²SCAN+rVV10", "starting_structure": "a calculated one from the Alexandria database"}, "ground_state": {"method": "r²SCAN+rVV10", "program": "dft", "energy_above_hull_meV_per_atom": 64, "magnetic_order": "none"}, "notes_on_the_results": {"notes": ["The Born charges, as means over directions and each element's atoms, are 3.05 for Pb, 4.58 for Ti and −2.91 for O. A line's dipole needn't follow from the mean Born charges, since their principal values run from 2.30 to 3.75 for Pb, from 2.60 to 5.58 for Ti and from −4.51 to −1.58 for O."]}, "run_times": {"this_property": ["r²SCAN+rVV10 finite-difference Γ-point phonons with their ground state (21 atoms, 54 k-points): 5.2 min on 16 vCPUs (AMD EPYC).", "r²SCAN DFPT permittivity and Born charges with their ground state (21 atoms, 54 k-points, further k-points of its own for the field's response): 18 s on 16 vCPUs (AMD EPYC).", "Together these used 87 vCPU-minutes."]}}